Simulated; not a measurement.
{"formula": "Li2PbPuS4", "space_group": "P2/m", "property": "band gap", "method": {"name": "HSE06, without phonons or spin–orbit coupling", "program": "dft", "known_error": "We have no test on such magnets, and in our tests on four magnetic dioxides of actinides HSE06 missed the measured gap by 0.3 eV on average."}, "notes": ["Whether the gap is direct is judged in the zone of the magnetic cell, which is twice as large as the crystal's primitive cell and folds its bands.", "Spin–orbit coupling, which is left out, may narrow or close this gap.", "In our tests on 186 insulators with lead, it took 0.3 eV off the gap in the median, and up to 1.4.", "The remaining notes are on the crystal's structure and ground state.", "A partly filled 5f shell has several states in r²SCAN, and a calculation can end in one that is up to 0.1 eV per atom above the lowest, with another gap and another ranking of the magnetic orders.", "r²SCAN puts the filled 5f levels of plutonium too high and the empty ones too low, so the real gap may be much wider than r²SCAN's.", "r²SCAN can choose the wrong magnetic order, or give one to a crystal that really has none."], "caution": "The crystal's structure or ground state is in some doubt; see the notes after the results.", "values": {"band_gap_eV": 0.68, "gap_type": "indirect", "least_direct_gap_eV": 0.86, "band_gap_with_spin_orbit_eV": null}, "structure": {"cell": {"a": 6.595, "b": 3.996, "c": 7.099, "beta": 111.05}, "sites": [["Li", "1a", 0, 0, 0], ["Li", "1f", 0, 0.5, 0.5], ["Pb", "1e", 0.5, 0.5, 0], ["Pu", "1g", 0.5, 0, 0.5], ["S", "2m", 0.2462, 0, 0.7172], ["S", "2n", 0.2469, 0.5, 0.263]], "relaxed_in": "r²SCAN", "starting_structure": "a calculated one from the Alexandria database"}, "ground_state": {"method": "r²SCAN", "program": "dft", "energy_above_hull_meV_per_atom": 42, "band_gap_eV": 0.25, "band_gap_with_spin_orbit_eV": 0.24, "magnetic_order": "antiferromagnetic"}, "notes_on_the_results": {"notes": ["HSE06 with spin–orbit coupling isn't set up here for magnets. The change that the coupling makes in r²SCAN would leave a gap of 0.68 eV, but what it does to this partly filled shell there needn't hold in HSE06.", "The remaining notes are on the crystal's structure and ground state.", "The ground state's moments on plutonium are the spins alone, without the orbital moments that spin–orbit coupling brings. The real moments on plutonium, and their order, may be quite different, or they may vanish.", "A run with spin–orbit coupling can settle in several states, so it was started both afresh and from the saved density of a run without the coupling. The start from the density gives the values with the coupling, since it ended 142 meV per Pu atom below the fresh start, which had a gap of 0.11 eV. These starts can't rule out a still lower state. Each run that read the density was on the DFT code, and its time includes a repeat of the run that saved it."]}, "run_times": {"this_property": ["HSE06 single point with band energies, 4 runs (16 atoms, 3×3×3 k-mesh, spin-polarised): from 7.3 min to 22 min (both of those: bands at 7 k-points) on 16 vCPUs (Intel Xeon), summing to 52 min.", "PBEsol+U single point, 2 runs (16 atoms, 8 k-points, spin-polarised): 14 to 45 s each on 4 vCPUs (Intel Xeon).", "PBEsol+U search for the lowest filling of the orbitals (16 atoms, 8 k-points, spin-polarised, light settings): 3.8 min on 4 vCPUs (Intel Xeon).", "HSE06 single point with band energies, with its SCF unconverged (16 atoms, 3×3×3 k-mesh, bands at 7 k-points, spin-polarised): 2.1 min on 16 vCPUs (Intel Xeon).", "Together these used 15 vCPU-hours."]}}